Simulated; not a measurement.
{"formula": "V6MnFe", "space_group": "I4/mmm", "property": "magnetocrystalline anisotropy and orbital moments", "method": {"name": "r²SCAN with spin–orbit coupling, in the projected form, by second variation, summed by tetrahedra, without the spins' canting", "program": "dft", "known_error": "On 20 ferromagnetic metals in our tests, given their measured structures and orders, it had the measured easy direction for 16 and the anisotropy constant within a factor of two for 10, but another order can reverse its sign. r²SCAN has no unique form for spins that can tilt. On 60 random magnets with small cells, in the DFT code but with smearing, older PAW data and coarser k-meshes, the spin–orbit part in its multicollinear form, which we trust less, differed from the projected form's by a median of 21%, and had the other sign for 6."}, "notes": ["In the calculated order, spins are opposed in all of the Fe–V2 pairs at 2.54 Å and in all of the Mn–V2 pairs at 2.54 Å. An element's sites are numbered as they come in the structure. The real crystal's pattern can be another.", "The anisotropy is for 0 K, and includes the dipolar energy. We haven't tested the orbital moments against measurements.", "The remaining notes are on the crystal's structure and ground state.", "r²SCAN puts the magnetic metals Cr, Fe and Co too low in energy beside many of their compounds, so one that has been made can seem unstable, most of all where that element is among its competing phases.", "r²SCAN can give a metal moments that are too large, or that the real one lacks, and can choose the wrong order."], "structure": {"cell": {"a": 4.153, "c": 11.902}, "sites": [["V", "4e", 0, 0, 0.2489], ["V", "8g", 0, 0.5, 0.1234], ["Mn", "2a", 0, 0, 0], ["Fe", "2b", 0, 0, 0.5]], "relaxed_in": "r²SCAN", "starting_structure": "a calculated one from the Alexandria database"}, "values": {"anisotropy_constant_MJ_per_m3": -0.36, "anisotropy_energy_meV_per_magnetic_atom": -0.038, "easy_plane_at_right_angles_to": "c", "direction_is_clear_of_the_k_point_error": true, "orbital_moments_μB": {"spins along c": {"V1": -0.002, "V2": -0.02, "Mn": 0.008, "Fe": 0.036}, "spins along a": {"V1": -0.003, "V2": -0.019, "Mn": 0.008, "Fe": 0.038}}}, "ground_state": {"method": "r²SCAN", "program": "dft", "energy_above_hull_meV_per_atom": 9, "magnetic_order": "antiferromagnetic"}, "notes_on_the_results": {"notes": ["Spin–orbit coupling is added to the collinear state by second variation. In r²SCAN the spin moments within atomic spheres are V1 ±0.08, V2 ±0.98, Mn ±2.23, Fe ±2.17 μB. The magnetic atoms are taken to be those of V2, Mn and Fe.", "The spins lie in the plane at right angles to c. Along c they cost 0.0381 meV per magnetic atom more, so K = −0.357 MJ/m³, to within about 0.011 from the k-points and how they are summed.", "In meV per magnetic atom, the energy along a less that along c is made of −0.0259 from spin–orbit coupling in second variation with smearing, −0.0023 from removing the smearing and −0.0099 from the dipolar fields between the atoms (without a sample's shape). Half the change in each element's spin–orbit energy is V −0.0005, Mn −0.0070, Fe −0.0183. That splits what two elements cause together equally between them, and would add up to the first part if second order were exact.", "Orbital moments are means over a site's atoms, projected on orthogonalised (Löwdin) atomic orbitals, in second variation, and positive where parallel to the atom's spin.", "The dipolar part is summed over the spin density of the run without spin–orbit coupling. It leaves out each atom's field on itself, taking an atom to be all the points that lie nearest to it. With touching spheres as the atoms, it would be −0.0091 meV per magnetic atom, in place of −0.0099.", "In its projected form, r²SCAN sees the spin density only along the direction that is being tested, so a tilt of the spins away from that direction has no exchange field. Symmetry lets the spins cant when they lie along some of these directions. The projected form leaves out the energy of that canting, which can exceed the whole anisotropy, and reverse its sign.", "The finest k-mesh has 1,600 points. The directions' energies are summed on it by tetrahedra, which have no smearing but converge more slowly with the k-mesh. The density, the spin and orbital moments and the elements' shares have a Gaussian smearing of 0.1 eV. The PAW data and the cutoff, of 561 eV, are the defaults of the DFT code."]}, "run_times": {"this_property": ["r²SCAN single point (16 atoms, 200 k-points, spin-polarised): 48 s on 4 vCPUs (Intel Xeon).", "NumPy and SciPy, dipolar sum over the spin density: 10 s on 4 vCPUs (Intel Xeon).", "r²SCAN single point with force-theorem magnetic anisotropy, continued from the converged state (16 atoms, 200 k-points, 1,600-point k-mesh for the non-self-consistent bands, spin-polarised): 11 min on 4 vCPUs (Intel Xeon).", "Together these used 50 vCPU-minutes."]}}